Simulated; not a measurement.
{"formula": "NiFeCr4S8", "space_group": "F-43m", "property": "orbital make-up of the electronic states", "method": {"name": "r²SCAN, with Löwdin's projections of the states", "program": "our DFT code", "known_error": "In our tests on 61 crystals, our DFT code and VASP agreed within 0.05 eV on a centre and 1 point on a share nine times in ten, but another choice of orbitals often changes a share by 10 to 60% of itself, and typically moves a centre by 0.1 eV, or by 0.3 for an early metal's d and 0.7 for a metal's p."}, "notes": ["Our DFT code projects the states on free atoms' orbitals, made orthogonal by Löwdin's method, and our own script averages over energy, so counts and shares are approximate.", "A shell's centre is the mean energy of the middle 80% of its filled states, over all its element's atoms, and its marks are the means around their 10% and 90% points. Its count includes its share of the bonds, so a formally empty shell has one too.", "Energies are from the Fermi level, and states are counted down to −12 eV, or −17 for Cr 3d and S 3p. A shell may have gaps between its marks, so its centre is a mean and needn't be a level. Weight in a distant band can pull a mark far out, and the centre too.", "Densities of states are of both spins, and are converged to about 5%, except beside narrow peaks and in dips. Those at the Fermi level are averaged over about 0.1 eV, so beside a steep edge they take in its tail.", "The rest of the states lies in shells that aren't named, such as most elements' outer s, or in no orbital, as between the atoms. Most metals' empty p shells aren't projected on, so their neighbours' counts and shares take in part of that weight.", "The remaining notes are on the crystal's structure and ground state.", "r²SCAN can give a metal moments that are too large, or that the real one lacks, and can choose the wrong order."], "caution": "The crystal's structure or ground state is in some doubt; see the notes after the results.", "structure": {"cell": {"a": 9.885}, "sites": [["Ni", "4a", 0, 0, 0], ["Fe", "4c", 0.25, 0.25, 0.25], ["Cr", "16e", 0.6267, 0.6267, 0.6267], ["S", "16e", 0.3827, 0.3827, 0.3827], ["S", "16e", 0.8682, 0.8682, 0.8682]], "relaxed_in": "r²SCAN", "starting_structure": "a calculated one from the Materials Project"}, "values": {"filled_shells": {"Ni 3d": {"electrons_per_atom": 8.6, "centre_eV": -1.87, "lower_mark_eV": -4.2, "upper_mark_eV": -0.3}, "Fe 3d": {"electrons_per_atom": 6.2, "centre_eV": -4.2, "lower_mark_eV": -5.7, "upper_mark_eV": -1.3}, "Cr 3d": {"electrons_per_atom": 4.7, "centre_eV": -2.59, "lower_mark_eV": -5.9, "upper_mark_eV": -1.2}, "S 3p": {"electrons_per_atom": 4.7, "centre_eV": -3.74, "lower_mark_eV": -5.8, "upper_mark_eV": -1.5}}, "states_at_the_fermi_level_per_eV_per_atom": 0.07, "mean_states_per_eV_per_atom_in_ranges_from_the_fermi_level": {"−1.5 to 0 eV": 0.59, "−0.3 to 0 eV": 0.47, "0 to 0.3 eV": 0.23, "0 to 1.5 eV": 0.32}, "shares_at_the_fermi_level_percent": {"Ni 3d": 37, "Fe 3d": 22, "Cr 3d": 18, "S 3p": 17, "the rest": 7}, "states_at_the_fermi_level_per_eV_per_atom_of_its_element": {"Ni 3d": 0.36, "Fe 3d": 0.21, "Cr 3d": 0.043, "S 3p": 0.021}}, "ground_state": {"method": "r²SCAN", "program": "our DFT code", "energy_above_hull_meV_per_atom": 0, "magnetic_order": "ferrimagnetic"}, "notes_on_the_results": {"notes": ["Within 1.5 eV of the Fermi level the density of states, per eV and atom and averaged over about 0.1 eV, is highest (1.59) at the lower end of that range. Within 1.5 eV of the Fermi level it is lowest (0.068) at +0.05 eV.", "The remaining notes are on the crystal's structure and ground state.", "A distortion to a lower symmetry strains the crystal by up to 2.0% and shifts atoms by up to 0.07 Å, which is averaged out in the structure that is given.", "The ground state's bands, in r²SCAN, touch or overlap only slightly, and that functional can close a real gap."]}, "run_times": {"this_property": ["Our DFT code, r²SCAN single point with density of states (14 atoms, 7×7×7 k-mesh, 13×13×13 k-mesh for the density of states, spin-polarised): 1.7 min on 16 vCPUs (AMD EPYC)."]}}